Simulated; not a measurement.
{"formula": "Rb2PbCl2F4", "space_group": "I4/mmm", "property": "band gap", "method": {"name": "HSE06, without phonons or spin–orbit coupling, but for the values that name the coupling", "program": "dft"}, "notes": ["The change that spin–orbit coupling makes to the gap is from HSE06 made self-consistent with it.", "Coordinates of k are in the reciprocal axes of the conventional cell."], "values": {"band_gap_eV": 4.4, "gap_type": "indirect", "valence_top_at": "zone-boundary point k = (0, 0, 1)", "conduction_bottom_at": "Γ", "least_direct_gap_eV": 4.46, "least_direct_gap_at": "Γ", "band_gap_with_spin_orbit_eV": 4.38, "least_direct_gap_with_spin_orbit_eV": 4.46}, "structure": {"cell": {"a": 7.202, "c": 9.139}, "sites": [["Rb", "4d", 0, 0.5, 0.25], ["Pb", "2a", 0, 0, 0], ["Cl", "4e", 0, 0, 0.2741], ["F", "8i", 0.2892, 0, 0]], "relaxed_in": "r²SCAN+rVV10", "starting_structure": "a calculated one, made by putting other elements into a structure from the Materials Project or the Crystallography Open Database and relaxing it with the learned potential PET-OMat"}, "ground_state": {"method": "r²SCAN+rVV10", "program": "dft", "energy_above_hull_meV_per_atom": 34, "band_gap_eV": 3.43, "band_gap_with_spin_orbit_eV": 3.42, "magnetic_order": "none"}, "notes_on_the_results": {"on_the_method": {"known_error": "In our tests on ten ionic halides to which it gave 4 to 6 eV, HSE06 was 1.1 to 2.6 eV narrower than the measured band gap."}}, "run_times": {"this_property": ["HSE06 single point with band energies (9 atoms, 3×3×3 k-mesh, bands at 4 k-points): 11 s on 16 vCPUs (Intel Xeon).", "HSE06 single point (9 atoms, 16 k-points): 8 s on 16 vCPUs (Intel Xeon).", "HSE06+SOC single point (9 atoms, 16 k-points): 47 s on 16 vCPUs (Intel Xeon).", "Together these used 18 vCPU-minutes."]}}